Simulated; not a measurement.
{"material": "P6₃/mmc Cd(0001) on P6₃/mmc Ti(0001)", "family": "joints between two conductors", "design": {"substrate": "Ti", "film": "Cd", "fit": 1}, "method": "One abrupt interface between two stoichiometric slabs in vacuum, at 0 K, with the film strained to the substrate. Indices are on the axes of each space group's standard setting. Each crystal was relaxed beforehand in r²SCAN+rVV10 in VASP. The learned potential PET-MAD ranked its faces and endings, and with D3 chose the arrangement, and but for magnetic metals and some other magnets set the film's thinning and inner displacements and each slab's far face, which DFT holds as they are. r²SCAN+rVV10 in our DFT code (PAW, 480 eV, dipole correction) relaxed up to 6 Å on each side of the interface, and the same atoms of each slab alone, for up to three pairs of endings. The values are those of the pair with the highest work of separation less the cost of its two cuts, which is the potential's less what the bare slabs gain in DFT.", "check_against_measurements": {"summary": "The works were compared with published values for 30 pairs. The 6 pairs of solid elements, whose values rest on estimated surface energies, were 0.27 J/m² off (root mean square), but the 24 of a metal on a carbide, nitride or boride, mostly measured as liquid drops and then raised by 28% (the median by which the solid metals' calculated surface energies exceed their liquids' measured surface tensions), were 1.3 J/m² too high on average, and their differences hardly beat predicting none (1.15 against 1.26 J/m²). The work functions of 41 faces, nearly all of elements, were 0.31 eV off, and 0.11 eV too low on average. Works between other compounds, and the distance, are unchecked. About a fifth of the library was added after this comparison: most of its magnets, ordered alloys and semimetals, every crystal of over 24 atoms, and those with Pr, Nd or a noble gas.", "properties": {"work of separation": {"bar": "missed, with an error in a change of 1.18 J/m², against a bar of 0.45 and 1.44 for predicting no change", "least_change_taken_as_resolved": "1.45 J/m²"}, "contact potential": {"bar": "missed, with an error in a change of 0.41 eV, against a bar of 0.30 and 0.82 for predicting no change", "least_change_taken_as_resolved": "0.45 eV"}}}, "warnings": ["Nothing tests whether the two crystals would react, or whether this interface could be grown. Other faces, endings or oxygen contents can give very different values."], "substrate": {"formula": "Ti", "space_group": "P6_3/mmc", "lattice_lengths_A": [2.93, 2.93, 4.638], "face": "(0001)", "cells_in_the_ending": 1, "outer_planes_before_relaxing": "Ti, Ti at 2.3 Å", "bare_work_function_eV": 4.69}, "film": {"formula": "Cd", "space_group": "P6_3/mmc", "lattice_lengths_A": [2.981, 2.981, 5.549], "face": "(0001)", "cells_in_the_ending": 1, "outer_planes_before_relaxing": "Cd, Cd at 2.8 Å", "note": "The lattice lengths are the unstrained crystal's, and the bare levels the strained film's.", "bare_work_function_eV": 3.92}, "fit": "1 cell of Cd(0001) on 1 of Ti(0001), with [2-1-10] along [11-20], in 7.4 Å² and 10 atoms; the film is strained by −1.7% and −1.7% in the plane and +3.9% along its normal", "values": {"work_of_separation_J_per_m2": 2.68, "shortest_distance_across_A": 3.0, "contact_potential_eV": -0.77}, "standard_errors": {}, "definitions": {"work_of_separation_J_per_m2": "The energy to part the interface into two relaxed slabs, with the film still strained.", "shortest_distance_across_A": "The shortest distance between an atom of the substrate and one of the film.", "contact_potential_eV": "The film's work function less the substrate's, on the bare faces that join."}, "search": ["the learned potential PET-MAD, with D3's dispersion, relaxed 32 placings, and has a work of separation of 3.05 J/m² for this one", "Ti ends, before relaxing and in one cell of its face, in Ti, Ti at 2.3 Å", "Cd ends, before relaxing and in one cell of its face, in Cd, Cd at 2.8 Å"], "other_endings": [], "bonding": "shortest distance across 3.00 Å (Cd–Ti, the film's atom first); contacts within 1.17 times their covalent radii and 0.7 Å of both atoms' shortest: Cd–Ti 40.4 per nm² at 3.00 Å", "structure": {"cell_A": [[2.93, 0.0, 0.0], [-1.465, 2.537, 0.0], [0.0, 0.0, 35.84]], "symbols": "Ti Ti Ti Ti Ti Cd Cd Cd Cd Cd", "substrate_atoms": 5, "positions_from_the_learned_potential_A": [[1.46, 0.85, 6.58], [0.0, 1.69, 8.75], [1.46, 0.85, 11.11], [-0.0, 1.69, 13.45], [1.46, 0.84, 15.69], [-1.46, 2.53, 29.26], [1.47, 0.84, 26.37], [-1.46, 2.53, 23.51], [1.47, 0.84, 20.77], [1.46, 2.53, 18.15]], "relaxed_positions_A": [[1.46, 0.85, 6.58], [0.0, 1.69, 8.75], [1.46, 0.85, 11.11], [-0.01, 1.69, 13.44], [1.46, 0.85, 15.66], [-1.47, 2.53, 29.24], [1.46, 0.84, 26.36], [-1.47, 2.53, 23.5], [1.48, 0.83, 20.77], [1.46, 2.53, 18.13]], "largest_force_eV_per_A": 0.014}, "run_times": ["structure search with the learned potential PET-MAD and D3 (10 atoms): 58 s on 16 vCPUs (AMD EPYC).", "r²SCAN+rVV10 relaxation of a slab in our DFT code, 3 runs (5 to 10 atoms): 26 to 35 s each on 16 vCPUs (Intel Xeon).", "r²SCAN+rVV10 single point of a slab in our DFT code, 3 runs (5 to 10 atoms): 11 to 88 s each on 16 vCPUs (Intel Xeon)."]}